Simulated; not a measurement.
{"formula": "Sr2CaP2", "space_group": "Ibam", "property": "point defect", "of": {"defect": "Li on Ca's site"}, "method": {"name": "HSE06 supercell at one k-point, with the atoms held where r²SCAN+rVV10 left them after a search in PBEsol, and corrected for its size", "program": "VASP 6.6.1, with our DFT code for the band gap and the permittivities, and pydefect 0.10.1 for the correction"}, "notes": ["Charges from +3 to −1 were calculated, in a supercell of 50 atoms whose images lie 11.9 Å apart. There, at one mean-value k-point, away from Γ, VASP relaxed 18 defect structures with PBEsol, and then, with r²SCAN+rVV10, the best at each charge that the defect held. A relaxation stops, often at its first step in the second functional, once it is predicted to gain under 4 meV more in the first or 8 meV in the second, and that gain is counted. One that runs out of steps may have up to 50 meV left. The size correction (after Kumagai and Oba) uses a static permittivity of 11 to 43 by axis.", "This Li has no valence electron left to give once the defect's charge is −1, so at +1 the further holes are on the host's atoms. Only the nearest neighbours are listed, so longer bonds may be left out.", "The remaining notes are on the crystal's structure and ground state.", "The gap in r²SCAN+rVV10 is typically 20 to 30% too narrow, by our tests."], "values": {"host_band_gap_eV": 1.96, "stable_charges": [1, -1], "transition_levels": [{"charges": "+1/-1", "above_valence_band_eV": 0.52, "below_conduction_band_eV": 1.44}]}, "structure": {"cell": {"a": 7.665, "b": 11.888, "c": 6.544}, "sites": [["Sr", "8j", 0.1401, 0.3535, 0], ["Ca", "4a", 0, 0, 0.25], ["P", "8j", 0.2471, 0.1105, 0]], "relaxed_in": "r²SCAN+rVV10", "starting_structure": "a calculated one from the Alexandria database"}, "ground_state": {"method": "r²SCAN+rVV10", "program": "our DFT code", "energy_above_hull_meV_per_atom": 49, "magnetic_order": "none"}, "notes_on_the_results": {"notes": ["VASP then ran HSE06 on five of the defect's structures and on the perfect cell, with the atoms held. Those are the states that were stable in r²SCAN or might become so, and the hybrid hasn't tested any other charge. The valence-band top is the perfect cell's highest level, moved by r²SCAN's step from its k-point to the true top, and the gap of 2.0 eV is HSE06's by our DFT code.", "As the Fermi level rises through the gap, the defect's charge goes from +1 to −1. (+1/−1) lies 0.52 eV above the valence-band top and 1.44 eV below the conduction-band bottom. It takes more than one electron at once (negative U), and there the charge 0 lies 0.35 eV higher.", "Counting from the valence-band top, the study from r²SCAN+rVV10's energies, in the same gap, has (+1/−1) at 0.44 eV.", "At a charge of −1, it has 4 P at 2.80 to 2.82 Å and 2 Ca at 3.15 Å, where Ca had 4 P at 2.83 Å and 2 Ca at 3.27 Å. At a charge of +1, it has 4 P at 2.54 to 2.61 Å and 2 Ca at 3.07 Å, where Ca had 4 P at 2.83 Å and 2 Ca at 3.27 Å, and lies 0.5 Å off the site, and 2 P atoms have moved 0.9 to 1.0 Å towards the defect's site, and two P have formed a bond of 2.33 Å."], "on_the_method": {"known_error": "Only two deep acceptors' levels were checked, which were 0.06 and 0.13 eV deeper than measured."}}, "run_times": {"this_property": ["Our DFT code, r²SCAN single point, 2 runs (10 atoms): 6 s (32 k-points) and 10 s (144 k-points) on 4 vCPUs (AMD EPYC).", "Our DFT code, r²SCAN single point with band energies, 3 runs (10 atoms): from 7 s (32 k-points, bands at 4 k-points) to 14 s (32 k-points, bands at 63 k-points) on 4 vCPUs, summing to 33 s.", "Our DFT code, HSE06 single point with band energies (10 atoms, 32 k-points, bands at 1 k-point): 48 s on 16 vCPUs (Intel Xeon).", "Our DFT code, r²SCAN DFPT Γ-point phonons, permittivity and Born charges with their ground state (10 atoms, 48 k-points, further k-points of its own for the field's response): 56 s on 16 vCPUs (AMD EPYC).", "Our DFT code, r²SCAN DFPT Γ-point phonons with their ground state (10 atoms, 240 k-points): 97 s on 16 vCPUs (Intel Xeon).", "pydefect, finite-size charge corrections, 25 runs: 2 to 4 s each on 4 vCPUs, summing to 62 s.", "Its runs, timed or not, include those on the perfect crystal, and the semilocal search for the defect's structures."]}}